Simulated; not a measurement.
{"formula": "Ni2Rh2IrPt2", "space_group": "C2/m", "property": "orbital make-up of the electronic states", "method": {"name": "r²SCAN, with Löwdin's projections of the states", "program": "our DFT code", "known_error": "In our tests on 61 crystals, our DFT code and VASP agreed within 0.05 eV on a centre and 1 point on a share nine times in ten, but another choice of orbitals often changes a share by 10 to 60% of itself, and typically moves a centre by 0.1 eV, or by 0.3 for an early metal's d and 0.7 for a metal's p."}, "notes": ["Our DFT code projects the states on free atoms' orbitals, made orthogonal by Löwdin's method, and our own script averages over energy, so counts and shares are approximate.", "A shell's centre is the mean energy of the middle 80% of its filled states, over all its element's atoms, and its marks are the means around their 10% and 90% points. Its count includes its share of the bonds, so a formally empty shell has one too.", "Energies are from the Fermi level, and states are counted down to −12 eV. A shell may have gaps between its marks, so its centre is a mean and needn't be a level. Weight in a distant band can pull a mark far out, and the centre too.", "Densities of states are of both spins, and are converged to about 5%, except beside narrow peaks and in dips. Those at the Fermi level are averaged over about 0.1 eV, so beside a steep edge they take in its tail.", "The rest of the states lies in shells that aren't named, such as most elements' outer s, or in no orbital, as between the atoms. Most metals' empty p shells aren't projected on, so their neighbours' counts and shares take in part of that weight.", "These states are calculated without spin–orbit coupling, which would split Ir 5d and Pt 5d.", "The remaining notes are on the crystal's structure and ground state.", "r²SCAN can give a metal moments that are too large, or that the real one lacks, and can choose the wrong order."], "structure": {"cell": {"a": 8.473, "b": 3.762, "c": 6.009, "beta": 97.55}, "sites": [["Ni", "4i", 0.2839, 0, 0.8683], ["Rh", "4i", 0.4297, 0, 0.2759], ["Ir", "2a", 0, 0, 0], ["Pt", "4i", 0.1456, 0, 0.4174]], "relaxed_in": "r²SCAN", "starting_structure": "a calculated one from the Alexandria database"}, "values": {"filled_shells": {"Ni 3d": {"electrons_per_atom": 8.7, "centre_eV": -2.25, "lower_mark_eV": -4.4, "upper_mark_eV": -0.7}, "Rh 4d": {"electrons_per_atom": 8.2, "centre_eV": -2.96, "lower_mark_eV": -5.8, "upper_mark_eV": -0.6}, "Ir 5d": {"electrons_per_atom": 7.9, "centre_eV": -3.49, "lower_mark_eV": -5.9, "upper_mark_eV": -0.7}, "Pt 5d": {"electrons_per_atom": 8.9, "centre_eV": -3.91, "lower_mark_eV": -6.2, "upper_mark_eV": -1.0}}, "states_at_the_fermi_level_per_eV_per_atom": 1.22, "mean_states_per_eV_per_atom_in_ranges_from_the_fermi_level": {"−1.5 to 0 eV": 1.39, "−0.3 to 0 eV": 1.13, "0 to 0.3 eV": 1.22, "0 to 1.5 eV": 0.79}, "shares_at_the_fermi_level_percent": {"Rh 4d": 32, "Ni 3d": 26, "Pt 5d": 21, "Ir 5d": 16, "the rest": 5}, "states_at_the_fermi_level_per_eV_per_atom_of_its_element": {"Ni 3d": 1.1, "Rh 4d": 1.34, "Ir 5d": 1.38, "Pt 5d": 0.92}}, "ground_state": {"method": "r²SCAN", "program": "our DFT code", "energy_above_hull_meV_per_atom": 80, "magnetic_order": "ferromagnetic"}, "notes_on_the_results": {"notes": ["Within 1.5 eV of the Fermi level the density of states, per eV and atom and averaged over about 0.1 eV, is highest (1.64) at −1.20 eV. Within 1.5 eV of the Fermi level it is lowest (0.28) at the upper end of that range."]}, "run_times": {"this_property": ["Our DFT code, r²SCAN single point with density of states (7 atoms, 600 k-points, 3,971-point k-mesh for the density of states, spin-polarised): 88 s on 16 vCPUs (AMD EPYC)."]}}